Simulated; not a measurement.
{"material": "amorphous SiO₂/largely crystalline HfO₂ with an oxide layer of 75% In and 25% Lu", "family": "dipole layers between amorphous silica and largely crystalline hafnia", "design": {"dopant": "In", "codopant": "Lu", "share": 25}, "added_cations_1e14_per_cm2": {"In": 5.44, "Lu": 1.81}, "method": "Learned potentials made this structure. NEP89 quenched the two films, and PET-MAD relaxed them, and then, with every mass set to 25 u, melted the middle of the stack at 5000 K, held it at 3200 K for 4.5 ps, cooled it to 1400 K in 9 ps and then to 100 K, and relaxed it. r²SCAN at 500 eV (PAW, Γ point, dipole correction) then relaxed it for up to 12 steps, towards 0.12 eV/Å. Atoms tagged 0 stayed where the potentials put them, and those tagged 2 moved as one body. The undoped stacks' and crystalline oxides' values were calculated beforehand in the DFT code, with the same PAW files. A threshold shift is the vacuum step of a blank, which is the same stack with a layer of HfO₂, less this stack's.", "check_against_measurements": "This method missed its check: for six elements, differences between mean shifts were 0.32 V off, where 0.25 was allowed and predicting no change gives 0.44. That supports a large change's direction, and not its size. The other quantities are unchecked. No measured shift was compared for In. No measured shift was compared for Lu.", "limits": "There is no silicon channel, gate metal or fixed charge, and the layer was put at the interface by hand. The potentials have no explicit long-range electrostatics. PET-MAD's energies favour large dipoles more than r²SCAN's do, so it probably exaggerates differences between layers. The slab's free faces can set its gap. The melt's height is fixed by an assumed volume for each oxide, which the added thickness mostly repeats.", "note": "This is one small glass. Its step scatters from glass to glass by 0.6 to 1.2 V, depending on the layer, so only the mean of many is a prediction. A state's shares are as the DFT code divides it among the atoms, and another division would give other shares.", "zero_of_the_shifts": "The blank only adds HfO₂ to HfO₂, which should shift nothing, yet its vacuum step lies 0.26 ± 0.05 V from that of the stack with no layer, for an unknown cause. So the zero of these shifts is unsure by about that much, and those from the blank were mostly more negative than the measured ones. This layer's mean shift is negative from the blank and positive from the stack with no layer, so the calculation doesn't show which way it moves a threshold.", "threshold_shift_of_all_cells_V": {"mean": -0.205, "standard_error": 0.072, "cells": 127, "mean_from_the_stack_with_no_layer": 0.057}, "r2SCAN": {"vacuum_step_hafnia_less_silica_eV": -1.787, "slab_gap_eV": 3.022, "highest_filled_state_shares": {"Si": 0.01, "O": 0.9, "Hf": 0.0, "In": 0.01, "Lu": 0.07}, "lowest_empty_state_shares": {"Si": 0.03, "O": 0.56, "Hf": 0.06, "In": 0.33, "Lu": 0.01}, "threshold_shift_V": 0.16, "largest_force_left_eV_per_angstrom": 0.335, "dopants": {"In": {"effective_coordination_number": 4.53, "oxygen_bond_angstrom": 2.103, "share_of_its_oxygens_on_Si": 0.52, "share_of_its_oxygens_on_Hf": 0.48}, "Lu": {"effective_coordination_number": 4.61, "oxygen_bond_angstrom": 2.173, "share_of_its_oxygens_on_Si": 0.8, "share_of_its_oxygens_on_Hf": 0.3}}, "Si_O_Si_bridges": 40, "oxygens_on_one_Si": 17, "O_O_bonds": 0}, "structure_from_the_learned_potentials": {"cell_angstrom": [10.5, 10.5, 29.0], "elements": "Si Si O O Si O O Si O Si Si Si O O O O Si Si O O O O Si O O O O O Si O Si O O O O O Si O Si O Si O O O O O O O O O Si O Si Si Si Si O Si O O O O O Si Si O O O O O O Si O O O O O O Hf O O O O O Hf O O Hf O Hf O O Hf O O O Hf Hf O Hf Hf O O Hf O O O O Hf Hf O Hf Hf Hf O O O O Hf O O O O O O O Hf O Hf Hf O O Hf O O O O Hf Hf Hf O Hf O O O O In O In In O Lu O In O O O Lu In O O O In O", "tags": "10011110111001011101001010100101101010011100011111101000111000010011101011221221211222222111112112122221121222212121111222111111212221212121112211111111111111111111", "positions_angstrom": [[7.379, 5.132, 14.346], [10.06, 7.42, 6.284], [2.42, 7.739, 7.422], [3.723, 8.043, 9.725], [1.613, 9.001, 15.263], [0.817, 3.555, 9.427], [6.429, 2.962, 10.151], [6.4, 3.985, 6.83], [5.135, 0.717, 10.736], [3.214, 1.156, 14.474], [7.916, 9.873, 13.196], [7.18, 6.887, 5.978], [9.618, 8.591, 7.336], [3.672, 1.183, 12.858], [2.889, 2.609, 8.346], [0.099, 10.02, 9.963], [10.409, 3.739, 10.717], [7.59, 3.984, 9.64], [6.654, 5.325, 5.888], [10.108, 5.26, 11.192], [2.307, 5.9, 5.627], [6.117, 7.909, 5.247], [1.228, 3.246, 13.491], [0.992, 3.598, 6.821], [4.088, 4.288, 9.996], [8.722, 7.001, 5.418], [8.76, 7.223, 12.076], [6.251, 1.048, 8.394], [8.091, 9.01, 7.701], [1.74, 1.871, 14.141], [3.432, 8.661, 8.272], [2.405, 0.551, 10.596], [0.499, 8.916, 16.469], [0.709, 1.144, 8.268], [8.964, 3.258, 10.125], [4.889, 4.062, 7.4], [8.606, 5.7, 11.675], [2.571, 5.163, 8.101], [4.986, 8.916, 5.872], [1.712, 7.568, 11.3], [1.522, 0.149, 9.285], [2.43, 10.47, 15.475], [0.806, 8.001, 5.38], [0.138, 6.085, 7.045], [6.625, 2.439, 6.249], [6.613, 9.11, 12.655], [7.909, 0.871, 10.44], [8.111, 4.805, 12.93], [7.686, 0.93, 13.433], [7.522, 5.389, 10.468], [3.269, 7.875, 11.274], [2.778, 10.134, 8.265], [8.973, 10.146, 10.35], [1.266, 2.675, 8.155], [3.678, 4.028, 8.467], [6.469, 0.862, 6.769], [4.193, 6.793, 12.102], [3.755, 0.331, 11.516], [2.565, 4.293, 13.416], [7.447, 4.266, 8.03], [7.717, 10.283, 6.713], [4.834, 8.659, 7.478], [3.55, 8.438, 5.185], [6.416, 1.346, 9.971], [1.484, 5.181, 6.875], [7.299, 7.582, 7.463], [0.653, 3.016, 11.96], [8.15, 9.22, 9.303], [2.851, 8.014, 15.629], [5.354, 0.035, 5.845], [3.742, 9.271, 12.001], [2.321, 7.546, 5.808], [7.734, 7.905, 20.232], [3.959, 2.265, 15.438], [3.616, 4.399, 23.764], [6.062, 7.893, 23.811], [0.278, 10.065, 19.034], [6.381, 6.141, 21.999], [7.498, 0.893, 22.279], [4.951, 4.599, 19.453], [3.661, 6.138, 21.803], [2.461, 7.992, 20.183], [5.126, 4.959, 16.592], [8.915, 9.641, 21.802], [7.499, 4.392, 22.285], [8.869, 7.894, 23.76], [3.615, 0.894, 23.754], [2.25, 7.89, 22.281], [6.057, 0.889, 23.804], [1.288, 4.27, 18.548], [5.391, 9.945, 17.851], [0.953, 8.959, 13.844], [9.007, 9.373, 19.601], [4.742, 0.11, 14.803], [8.863, 0.895, 23.755], [0.042, 4.353, 17.014], [1.443, 0.953, 18.192], [10.163, 6.141, 23.388], [2.234, 6.108, 18.271], [2.25, 4.392, 22.285], [4.915, 9.639, 23.383], [6.38, 2.643, 21.997], [1.135, 9.642, 22.001], [6.667, 0.936, 18.179], [5.667, 8.107, 15.623], [6.06, 4.388, 23.815], [10.404, 1.4, 16.628], [8.909, 2.646, 21.803], [4.912, 6.14, 23.391], [2.247, 0.893, 22.283], [3.66, 2.649, 21.804], [8.698, 6.163, 19.684], [7.502, 7.891, 22.284], [3.998, 2.588, 19.641], [1.131, 6.141, 21.994], [2.599, 0.919, 20.022], [4.869, 7.782, 19.375], [8.086, 0.866, 19.775], [9.04, 2.897, 19.698], [8.867, 4.399, 23.761], [3.663, 9.639, 21.798], [1.13, 2.642, 21.993], [10.152, 4.699, 19.704], [10.018, 7.566, 19.133], [2.542, 4.306, 20.216], [8.175, 9.269, 17.709], [9.436, 3.144, 16.034], [5.852, 5.702, 13.935], [10.162, 9.64, 23.39], [3.711, 6.241, 19.708], [0.812, 7.889, 23.811], [0.806, 0.893, 23.812], [4.912, 2.642, 23.39], [5.186, 0.866, 19.944], [0.81, 4.389, 23.811], [7.62, 4.383, 20.165], [3.619, 7.892, 23.753], [4.087, 9.635, 19.66], [10.161, 2.642, 23.388], [6.325, 4.394, 17.984], [8.522, 9.164, 14.554], [4.26, 9.388, 16.263], [6.386, 9.64, 21.991], [8.909, 6.143, 21.802], [5.332, 3.343, 13.348], [8.146, 6.278, 15.168], [7.445, 7.599, 16.532], [10.448, 3.637, 14.408], [5.516, 7.719, 13.534], [9.233, 10.271, 16.109], [2.641, 2.705, 18.081], [4.345, 4.589, 11.983], [9.11, 9.742, 11.951], [0.057, 8.093, 12.288], [7.461, 1.064, 16.327], [7.525, 6.1, 18.027], [0.339, 2.343, 19.134], [6.222, 1.819, 14.568], [1.342, 8.098, 18.322], [8.097, 3.079, 17.935], [5.473, 2.507, 18.075], [7.502, 3.729, 15.243], [4.193, 4.242, 14.951], [2.837, 9.71, 17.992]]}, "structure_after_r2SCAN": {"cell_angstrom": [10.5, 10.5, 29.0], "elements": "Si Si O O Si O O Si O Si Si Si O O O O Si Si O O O O Si O O O O O Si O Si O O O O O Si O Si O Si O O O O O O O O O Si O Si Si Si Si O Si O O O O O Si Si O O O O O O Si O O O O O O Hf O O O O O Hf O O Hf O Hf O O Hf O O O Hf Hf O Hf Hf O O Hf O O O O Hf Hf O Hf Hf Hf O O O O Hf O O O O O O O Hf O Hf Hf O O Hf O O O O Hf Hf Hf O Hf O O O O In O In In O Lu O In O O O Lu In O O O In O", "tags": "10011110111001011101001010100101101010011100011111101000111000010011101011221221211222222111112112122221121222212121111222111111212221212121112211111111111111111111", "positions_angstrom": [[7.256, 5.289, 14.083], [10.06, 7.42, 6.284], [2.42, 7.739, 7.422], [3.792, 8.068, 9.719], [1.37, 9.025, 15.187], [0.781, 3.574, 9.395], [6.386, 2.988, 10.142], [6.4, 3.985, 6.83], [5.092, 0.766, 10.705], [3.061, 1.226, 14.329], [7.812, 9.975, 13.136], [7.18, 6.887, 5.978], [9.618, 8.591, 7.336], [3.568, 1.352, 12.744], [2.889, 2.609, 8.346], [0.042, 10.067, 9.961], [10.349, 3.832, 10.65], [7.534, 4.012, 9.628], [6.654, 5.325, 5.888], [10.063, 5.392, 11.024], [2.307, 5.9, 5.627], [6.117, 7.909, 5.247], [1.08, 3.367, 13.44], [0.992, 3.598, 6.821], [4.088, 4.324, 9.989], [8.722, 7.001, 5.418], [8.63, 7.321, 11.916], [6.251, 1.048, 8.394], [8.091, 9.01, 7.701], [1.584, 1.973, 14.058], [3.432, 8.661, 8.272], [2.343, 0.639, 10.544], [0.169, 9.284, 16.268], [0.709, 1.144, 8.268], [8.908, 3.311, 10.122], [4.889, 4.062, 7.4], [8.543, 5.792, 11.527], [2.571, 5.163, 8.101], [4.986, 8.916, 5.872], [1.571, 7.884, 10.97], [1.487, 0.137, 9.265], [2.295, 10.406, 15.071], [0.806, 8.001, 5.38], [0.138, 6.085, 7.045], [6.625, 2.439, 6.249], [6.528, 9.259, 12.522], [7.869, 0.911, 10.445], [8.144, 4.865, 12.782], [7.644, 1.036, 13.423], [7.438, 5.453, 10.366], [3.131, 8.02, 11.194], [2.778, 10.134, 8.265], [8.929, 10.189, 10.347], [1.266, 2.675, 8.155], [3.678, 4.028, 8.467], [6.469, 0.862, 6.769], [3.865, 6.923, 12.139], [3.69, 0.44, 11.448], [2.382, 4.426, 13.405], [7.447, 4.266, 8.03], [7.717, 10.283, 6.713], [4.834, 8.659, 7.478], [3.55, 8.438, 5.185], [6.385, 1.379, 9.956], [1.484, 5.181, 6.875], [7.299, 7.582, 7.463], [0.542, 3.125, 11.914], [8.124, 9.247, 9.3], [2.491, 8.166, 15.991], [5.354, 0.035, 5.845], [3.648, 9.386, 11.96], [2.321, 7.546, 5.808], [7.386, 8.317, 20.049], [3.737, 2.268, 15.423], [3.259, 4.831, 23.581], [5.705, 8.325, 23.629], [-0.074, 10.469, 18.828], [6.024, 6.573, 21.817], [7.141, 1.326, 22.097], [4.587, 5.048, 19.243], [3.304, 6.57, 21.621], [2.112, 8.44, 19.997], [4.908, 5.272, 16.343], [8.558, 10.073, 21.62], [7.142, 4.824, 22.103], [8.512, 8.326, 23.578], [3.258, 1.326, 23.572], [1.893, 8.322, 22.098], [5.7, 1.321, 23.622], [0.908, 4.681, 18.405], [5.076, 10.313, 17.686], [0.905, 8.527, 13.792], [8.668, 9.768, 19.405], [4.615, 0.207, 14.655], [8.506, 1.328, 23.573], [-0.306, 4.803, 16.861], [1.118, 1.369, 18.067], [9.806, 6.573, 23.206], [1.844, 6.491, 18.162], [1.893, 4.825, 22.103], [4.558, 10.071, 23.2], [6.023, 3.076, 21.814], [0.778, 10.074, 21.819], [6.288, 1.344, 18.05], [5.409, 8.232, 15.459], [5.704, 4.82, 23.632], [10.128, 1.771, 16.488], [8.552, 3.079, 21.62], [4.555, 6.572, 23.208], [1.89, 1.325, 22.101], [3.303, 3.081, 21.622], [8.367, 6.597, 19.496], [7.144, 8.323, 22.102], [3.639, 3.041, 19.464], [0.774, 6.573, 21.812], [2.226, 1.372, 19.878], [4.49, 8.196, 19.154], [7.715, 1.272, 19.604], [8.68, 3.314, 19.53], [8.51, 4.831, 23.578], [3.306, 10.071, 21.616], [0.773, 3.074, 21.811], [9.784, 5.1, 19.567], [9.72, 7.972, 19.0], [2.2, 4.713, 20.05], [7.903, 9.575, 17.528], [9.174, 3.509, 15.897], [5.85, 5.895, 13.46], [9.805, 10.073, 23.208], [3.342, 6.659, 19.536], [0.455, 8.321, 23.628], [0.449, 1.325, 23.63], [4.555, 3.074, 23.207], [4.81, 1.281, 19.767], [0.453, 4.821, 23.629], [7.246, 4.814, 19.971], [3.262, 8.324, 23.571], [3.72, 10.05, 19.482], [9.804, 3.074, 23.205], [6.034, 4.81, 17.844], [8.289, 9.29, 14.57], [4.046, 9.539, 16.149], [6.029, 10.072, 21.809], [8.552, 6.576, 21.62], [5.082, 3.501, 13.406], [7.979, 6.406, 14.979], [7.345, 7.901, 16.199], [10.318, 3.814, 14.336], [5.344, 7.899, 13.362], [8.954, 10.64, 16.004], [2.294, 3.148, 17.898], [4.263, 4.765, 11.98], [9.065, 9.82, 11.968], [-0.046, 8.107, 12.114], [7.17, 1.376, 16.248], [7.26, 6.492, 17.802], [-0.026, 2.762, 18.978], [6.063, 1.934, 14.435], [1.037, 8.5, 18.112], [7.755, 3.479, 17.763], [5.139, 2.942, 17.95], [7.303, 3.901, 14.996], [3.853, 4.256, 14.981], [2.501, 10.204, 17.823]]}, "run_times": ["melt and quench of 2 cells with the learned potential PET-MAD, 64 runs (164 atoms): 2,206 to 5,253 s each on 4 vCPUs (AMD EPYC, Intel Xeon).", "r²SCAN relaxation, 128 runs (164 atoms): 121 to 874 s each on 16 vCPUs (AMD EPYC, Intel Xeon).", "HSE06 single point, 4 runs (164 atoms): 380 to 559 s each on 16 vCPUs (AMD EPYC)."]}